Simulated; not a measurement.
{"formula": "Hf2ZrAu6", "space_group": "C2/m", "property": "electric field gradients and quadrupole couplings", "method": {"name": "r²SCAN", "program": "dft", "known_error": "These runs use's own PAW data, which differ from the ground state's."}, "notes": ["The gradients are for atoms at rest. Vzz is the tensor's principal value of largest size. A coupling is the size of eQVzz/h, for the isotope's tabulated quadrupole moment Q (Stone, IAEA, INDC(NDS)-0833, 2021). A site's number counts its element's sites in the structure's order.", "Spin–orbit coupling is left out, which can move the gradients at and beside Hf and Au. In our tests it moved some heavy elements' by next to nothing, and Bi's in Bi₂Se₃ by over half."], "caution": "Some of these results are doubtful; see the notes after them.", "values": {"sites": {"Hf": {"Vzz_1e21_V_per_m2": 9.71, "asymmetry": 0.21, "isotope": "177Hf", "quadrupole_coupling_size_MHz": 792, "highest_NQR_line_MHz": 169}, "Zr": {"Vzz_1e21_V_per_m2": -1.92, "asymmetry": 0.31, "isotope": "91Zr", "quadrupole_coupling_size_MHz": 8.16, "highest_NQR_line_MHz": 2.4}, "Au1": {"Vzz_1e21_V_per_m2": 8.74, "asymmetry": 0.97, "Vzz_axis": "along b", "isotope": "197Au", "quadrupole_coupling_size_MHz": 116, "highest_NQR_line_MHz": 66.1}, "Au2": {"Vzz_1e21_V_per_m2": -16.5, "asymmetry": 0.51, "Vzz_axis": "at 38° to its shortest bond (to Au)", "isotope": "197Au", "quadrupole_coupling_size_MHz": 218, "highest_NQR_line_MHz": 113}}}, "structure": {"cell": {"a": 4.982, "b": 15.663, "c": 4.982, "beta": 119.81}, "sites": [["Hf", "4g", 0, 0.166, 0], ["Zr", "2c", 0, 0, 0.5], ["Au", "4i", 0.3323, 0, 0.1668], ["Au", "8j", 0.168, 0.3338, 0.3341]], "relaxed_in": "r²SCAN", "starting_structure": "a calculated one from the Alexandria database"}, "ground_state": {"method": "r²SCAN", "program": "dft", "energy_above_hull_meV_per_atom": 54, "magnetic_order": "none"}, "notes_on_the_results": {"notes": ["By Löwdin's projections in the DFT code, Au1's d orbitals hold 9.56 electrons, and dxy + dx²−y² − (dxz + dyz)/2 − dz² is −0.03, with z along the axis of Vzz; Au2's d orbitals hold 9.56 electrons, and dxy + dx²−y² − (dxz + dyz)/2 − dz² is +0.04, with z along the axis of Vzz. These counts move charge from anions to cations, so they compare only between sites with like neighbours, and to about 0.03 electron. A positive imbalance makes Vzz more positive, but uneven p orbitals, which aren't counted, often outweigh it.", "The gradient at Au1 and Au2 is less sure than the known error says. Those of linear gold(I) were 11 to 38% too small, and those of square-planar gold(III) up to 1.9 mm/s off, most of all where the measured one is near zero.", "At Hf and Zr, a coarser mesh of k-points may change the gradient by up to a quarter, or by 0.04 × 10²¹ V/m² where it is small.", "Where the asymmetry is near 1, Vzz's sign and axis say little."]}, "run_times": {"this_property": ["r²SCAN single point with electric field gradients (9 atoms, 2,720 k-points): 1.9 min on 16 vCPUs (Intel Xeon).", "r²SCAN single point with electric field gradients on a coarser k-mesh as a check (9 atoms, 1,232 k-points): 99 s on 16 vCPUs (Intel Xeon).", "r²SCAN single point (9 atoms, 600 k-points): 26 s on 16 vCPUs (Intel Xeon).", "Together these used 63 vCPU-minutes."]}}